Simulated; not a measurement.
{"formula": "BaAl2Ge2", "space_group": "Pnma", "property": "orbital make-up of the electronic states", "method": {"name": "r²SCAN, with Löwdin's projections of the states", "program": "our DFT code", "known_error": "In our tests on 61 crystals, our DFT code and VASP agreed within 0.05 eV on a centre and 1 point on a share nine times in ten, but another choice of orbitals often changes a share by 10 to 60% of itself, and typically moves a centre by 0.1 eV, or by 0.3 for an early metal's d and 0.7 for a metal's p."}, "notes": ["Our DFT code projects the states on free atoms' orbitals, made orthogonal by Löwdin's method, and our own script averages over energy, so counts and shares are approximate.", "A shell's centre is the mean energy of the middle 80% of its filled states, over all its element's atoms, and its marks are the means around their 10% and 90% points. Its count includes its share of the bonds, so a formally empty shell has one too.", "Energies are from the Fermi level, and states are counted down to −17 eV. A shell may have gaps between its marks, so its centre is a mean and needn't be a level. Weight in a distant band can pull a mark far out, and the centre too.", "Densities of states are of both spins, and are converged to about 5%, except beside narrow peaks and in dips. Those at the Fermi level are averaged over about 0.1 eV, so beside a steep edge they take in its tail.", "The rest of the states lies in shells that aren't named, such as most elements' outer s, or in no orbital, as between the atoms. Most metals' empty p shells aren't projected on, so their neighbours' counts and shares take in part of that weight.", "The empty d shell of Ba is projected on for the shares, and not for the counts.", "The d shell of Ba is wide enough to take in part of the neighbours' states, so its weight at the Fermi level can be too high.", "These states are calculated without spin–orbit coupling, which would split Ba 5p."], "caution": "The crystal's structure or ground state is in some doubt; see the notes after the results.", "values": {"filled_shells": {"Ba 5p": {"electrons_per_atom": 5.9, "centre_eV": -14.16, "lower_mark_eV": -14.3, "upper_mark_eV": -13.2}, "Al 3p": {"electrons_per_atom": 2.0, "centre_eV": -4.3, "lower_mark_eV": -10.0, "upper_mark_eV": -1.4}, "Ge 4s": {"electrons_per_atom": 1.3, "centre_eV": -8.87, "lower_mark_eV": -10.4, "upper_mark_eV": -4.3}, "Ge 4p": {"electrons_per_atom": 3.4, "centre_eV": -2.86, "lower_mark_eV": -6.1, "upper_mark_eV": -0.9}}, "states_at_the_fermi_level_per_eV_per_atom": 0.051, "mean_states_per_eV_per_atom_in_ranges_from_the_fermi_level": {"−1.5 to 0 eV": 0.31, "−0.3 to 0 eV": 0.072, "0 to 0.3 eV": 0.043, "0 to 1.5 eV": 0.36}, "shares_at_the_fermi_level_percent": {"Ge 4p": 57, "Ba 5d": 18, "Al 3p": 13, "Ge 4s": 3, "the rest": 10}, "states_at_the_fermi_level_per_eV_per_atom_of_its_element": {"Ba 5d": 0.046, "Al 3p": 0.016, "Ge 4s": 0.003, "Ge 4p": 0.072}}, "structure": {"cell": {"a": 10.271, "b": 4.272, "c": 10.99}, "sites": [["Ba", "4c", 0.2484, 0.25, 0.1752], ["Al", "4c", 0.0411, 0.25, 0.8833], ["Al", "4c", 0.1003, 0.25, 0.4528], ["Ge", "4c", 0.3527, 0.25, 0.4594], ["Ge", "4c", 0.4769, 0.25, 0.843]], "relaxed_in": "r²SCAN", "starting_structure": "a measured one from the Crystallography Open Database"}, "ground_state": {"method": "r²SCAN", "program": "our DFT code", "energy_above_hull_meV_per_atom": 0, "magnetic_order": "none"}, "notes_on_the_results": {"notes": ["Within 1.5 eV of the Fermi level the density of states, per eV and atom and averaged over about 0.1 eV, is highest (0.76) at +1.00 eV. Within 1.5 eV of the Fermi level it is lowest (0.039) at +0.05 eV.", "The remaining notes are on the crystal's structure and ground state.", "The ground state's bands, in r²SCAN, touch or overlap only slightly, and that functional can close a real gap."]}, "run_times": {"this_property": ["Our DFT code, r²SCAN single point with density of states, 2 runs (20 atoms, 128 k-points, 630-point k-mesh for the density of states): 64 to 83 s each on 16 vCPUs.", "Of these, the runs added for the analysis of the shells (methods run: r²SCAN) used 17 vCPU-minutes.", "Of these, the runs added for the analysis of the Fermi level (methods run: r²SCAN) used 22 vCPU-minutes.", "A calculation may also rest on runs that weren't added for it."]}}